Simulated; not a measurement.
{"formula": "Na2Mg(CO3)2", "space_group": "R-3", "property": "relaxed structure and formation energy", "method": {"name": "r²SCAN", "program": "dft", "known_error": "On oxides and halides in our tests, it missed measured formation enthalpies by 0.07 eV per atom and volumes by 1% on average. Its competing phases and elements may have used any of our builds. Put on one zero, their energies agreed within 0.13 meV per atom in nine of ten, but about one magnetic run in fifty ended in another state."}, "notes": ["A learned potential took the relaxation's first steps, and DFT finished it. No distortion of lower symmetry was looked for, except any that an order of spins or orbitals brings, so the crystal may be unstable against one.", "The hull is built from a list of measured and predicted phases of these elements, in the same method. Most of those were relaxed by a learned potential and then loosely by DFT, which in a few left the potential's cell as it was.", "The formation energy is relative to bcc Na, hcp Mg, graphite and O₂ molecules.", "Our list of phases has no other structure of this formula, so none was compared.", "The gap in r²SCAN is typically 20 to 30% too narrow, by our tests."], "structure": {"cell": {"a": 4.929, "c": 16.25}, "sites": [["Na", "6c", 0, 0, 0.1979], ["Mg", "3a", 0, 0, 0], ["C", "6c", 0, 0, 0.4097], ["O", "18f", 0.0432, 0.451, 0.2556]], "relaxed_in": "r²SCAN", "before_relaxation": {"source": "a measured one from the Crystallography Open Database", "space_group": "R-3", "cell": {"a": 4.942, "c": 16.406}, "sites": [["Na", "6c", 0, 0, 0.196], ["Mg", "3a", 0, 0, 0], ["C", "6c", 0, 0, 0.41], ["O", "18f", 0.0403, 0.4657, 0.2567]]}}, "values": {"formation_energy_eV_per_atom": -2.038, "energy_above_hull_meV_per_atom": 0, "cohesive_energy_eV_per_atom": 5.32, "band_gap_eV": 5.28, "gap_is_direct": false, "least_direct_gap_eV": 5.37, "density_g_per_cm3": 2.77, "volume_Å3_per_atom": 10.36, "magnetic_order": "none", "dimensions_of_bonding": 3, "is_polar": false, "nearest_neighbours_Å": {"C–O": 1.29, "Mg–O": 2.07, "Na–O": 2.32}, "neighbours": {"Na": "6 O (3 at 2.32 and 3 at 2.55 Å) [3 more O at 2.97 Å]", "Mg": "6 O at 2.07 Å [MgO₆ octahedron, angles 87 to 93°]", "C": "3 O at 1.29 Å", "O": "1 C at 1.29 Å, 1 Mg at 2.07 Å and 2 Na at 2.32 and 2.55 Å"}, "shortest_distances_of_other_pairs_Å": {"Na–Na": 3.02, "Na–Mg": 3.22}, "lowest_mixture_of_other_formulas": [{"formula": "Na2CO3", "space_group": "P2_1/c", "share_of_atoms": 0.545, "formation_energy_eV_per_atom": -1.877, "structure_is_by_analogy": true}, {"formula": "MgCO3", "space_group": "R-3c", "share_of_atoms": 0.455, "formation_energy_eV_per_atom": -2.211, "structure_is_from": "the Materials Project"}], "energy_above_that_mixture_meV_per_atom": -9}, "measured": ["Measured at an unlisted temperature: a = 4.942 Å and c = 16.406 Å (American Mineralogist 58, 211, 1973; COD 9000298). The relaxed volume is 1.5% smaller. In the measured cell, the relaxed fractional coordinates put every atom within 0.09 Å of its measured place.", "The measured bulk modulus is 68.6 GPa, at room temperature, by x-ray diffraction under pressure, on a single crystal (Golubkova et al., 2015).", "The measured refractive index is 1.45, for light polarised along c (quoted by Swanson et al., NBS Monograph 25, Section 11, 1974).", "The measured refractive index is 1.605, for light polarised in the basal plane (quoted by Swanson et al., NBS Monograph 25, Section 11, 1974).", "Measured: density 2.737 g/cm³ (eitelite).", "Measured: density 2.74 g/cm³ (eitelite).", "Measured: density 2.729 g/cm³ (288 K).", "Measured: volume 10.52 Å³/atom (diffraction).", "Measured: volume 10.54 Å³/atom (diffraction)."], "notes_on_the_results": {"notes": ["Through its 6 O, Na shares a face with 1 Mg, edges with 3 Na, and corners with 3 Mg and 6 C. Through its 6 O, Mg shares faces with 2 Na, and corners with 6 Na and 6 C. Through its 3 O, C shares corners with 6 Na and 3 Mg.", "The relaxed crystal is itself among the listed phases, one from the Materials Project, and the Materials Project or the COD lists a sample in its space group.", "No moments survive from a start with parallel spins.", "The band gap is indirect, from the zone-boundary point k = (0.5, 0, 0.5) to Γ. The least direct gap lies at Γ. Here k is in the reciprocal axes of the conventional cell."]}, "run_times": {"relaxation_and_ground_state": ["r²SCAN single point, 2 runs (11 atoms): 9 s (98 k-points, spin-polarised) and 9 s (432 k-points) on 4 vCPUs (AMD EPYC).", "r²SCAN relaxation (11 atoms, 98 k-points, 6 steps): 10 s on 4 vCPUs (AMD EPYC).", "r²SCAN single point with band energies, 2 runs (11 atoms, 98 k-points): 6 s (bands at 31 k-points) and 12 s (bands at 139 k-points) on 4 vCPUs (AMD EPYC).", "Together these used 3.1 vCPU-minutes."]}}